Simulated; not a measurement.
{"formula": "AlTi7N8", "space_group": "Fm-3m", "property": "vacancy", "of": {"defect": "Al vacancy", "charge": 0}, "method": {"name": "r²SCAN supercell, relaxed in a fixed cell", "program": "dft", "known_error": "In 25 pure metals the vacancy's energy was 0.3 eV from the measured one on average and up to 1.1 eV off; no alloy or metallic compound was checked, and of magnetic compounds only two oxides, whose O vacancies were 0.3 and 0.9 eV too high."}, "notes": ["It is in a supercell of 96 atoms that repeats every 10.3 Å.", "In the compound the chemical potential of Al is at most its element's, and wherever it is lower, the vacancy costs less by as much."], "values": {"formation_energy_with_its_atom_put_in_its_element_eV": 1.1, "the_same_with_no_atom_moved_eV": 2.76, "element_as": "fcc Al (space group Fm-3m)", "change_of_net_moment_muB": 0.0}, "structure": {"cell": {"a": 8.427}, "sites": [["Al", "4a", 0, 0, 0], ["Ti", "4b", 0.5, 0.5, 0.5], ["Ti", "24d", 0, 0.25, 0.25], ["N", "8c", 0.25, 0.25, 0.25], ["N", "24e", 0.2422, 0, 0]], "relaxed_in": "r²SCAN", "starting_structure": "an ordered model of a disordered alloy, made by putting other elements into a structure from the Materials Project or the Crystallography Open Database and relaxing it with the learned potential PET-OMat"}, "ground_state": {"method": "r²SCAN", "program": "dft", "energy_above_hull_meV_per_atom": 72, "magnetic_order": "none"}, "notes_on_the_results": {"notes": ["Relaxing moves the nearest atoms: 6 N by 0.15 Å outwards on average.", "A learned potential (PET-OMat) gave DFT its first guess, and found no other low minimum by pushing the atoms around this vacancy."]}, "run_times": {"this_property": ["The learned potential PET-OMat, relaxations of a supercell with a vacancy (95 atoms, 1 defect position): 29 s on 16 vCPUs (AMD EPYC).", "r²SCAN relaxation in a fixed cell, 2 runs (3×3×3 k-mesh, 5 steps): 46 s (95 atoms) and 56 s (96 atoms) on 16 vCPUs (AMD EPYC).", "r²SCAN single point, 4 runs (95 atoms): from 38 s (3×3×3 k-mesh) to 2.7 min (192 k-points) on 16 vCPUs (AMD EPYC), summing to 5.7 min.", "r²SCAN single point, 2 runs (16 atoms): 10 s (162 k-points) and 58 s (1,152 k-points) on 4 vCPUs (AMD EPYC).", "Together these used 2.2 vCPU-hours.", "Its runs, timed or not, include those on the perfect crystal, but not any shared ones behind its element's energy."]}}